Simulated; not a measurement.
{"material": "amorphous Zn₆₂W₂₀Ga₁₈ oxide", "nominal_atomic_percent": {"Ga": 7.23, "O": 59.84, "W": 8.03, "Zn": 24.9}, "how_its_cells_were_made": "The learned potential PET-MAD-S 1.6 cooled 6 melts of about 100 atoms (starting temperature 2300 to 4200 K) at 51 to 93 K/ps, with its pressure corrected to DFT's, to 45% of their starting temperature, and then to 300 K in a few ps. VASP, in r²SCAN+rVV10 without spin, then relaxed each glass's atoms and volume at 0 K. Springs kept the hot anions from pairing. So fast a quench leaves more disorder than a real glass has, and the composition may really crystallise or unmix.", "cell": "Number 5 of 6. One cell's values scatter about the glass's.", "atoms_in_the_cell": {"Ga": 6, "O": 58, "W": 8, "Zn": 25}, "structure": {"method": "A learned potential's quench, last relaxed in r²SCAN+rVV10 by our DFT code.", "cubic_cell_side_angstrom": 10.698, "positions_angstrom": {"Ga": [[5.82, 10.16, 4.44], [9.71, 0.21, 0.98], [10.5, 2.0, 9.56], [2.43, 7.16, 5.26], [5.58, 2.64, 0.57], [0.4, 1.17, 6.5]], "O": [[10.0, 2.03, 7.81], [8.8, 4.43, 2.87], [6.86, 2.76, 1.92], [5.79, 4.69, 7.24], [9.72, 7.61, 10.02], [0.68, 2.83, 5.59], [4.51, 1.47, 8.58], [5.42, 3.72, 9.81], [9.52, 1.39, 2.4], [2.91, 0.27, 10.38], [5.19, 10.03, 6.09], [4.84, 2.53, 6.29], [1.46, 8.79, 9.19], [10.69, 6.55, 1.86], [0.74, 3.35, 2.78], [3.88, 6.78, 7.94], [3.04, 0.52, 4.7], [3.0, 8.66, 6.26], [10.18, 5.53, 4.94], [4.57, 9.33, 8.54], [5.75, 8.88, 0.29], [9.18, 7.56, 7.17], [2.1, 0.9, 2.22], [7.1, 6.93, 9.55], [3.99, 2.65, 1.49], [8.95, 1.88, 10.57], [4.57, 7.01, 5.17], [0.73, 5.34, 7.67], [6.35, 7.69, 6.96], [8.34, 2.79, 5.08], [5.03, 6.39, 2.18], [2.07, 0.83, 7.38], [10.51, 10.01, 7.13], [10.61, 0.37, 4.82], [7.43, 6.52, 4.28], [7.09, 2.28, 8.09], [0.74, 7.5, 6.06], [1.52, 6.0, 10.22], [2.21, 7.58, 3.51], [2.7, 8.48, 0.86], [0.15, 0.21, 10.15], [2.68, 5.05, 1.95], [9.64, 4.7, 10.66], [7.88, 7.44, 1.5], [8.71, 5.03, 7.23], [7.97, 9.65, 9.36], [7.51, 10.57, 3.89], [3.19, 3.8, 8.04], [3.39, 3.05, 3.97], [5.9, 8.6, 3.43], [6.12, 0.94, 0.09], [2.62, 5.26, 5.37], [8.14, 9.98, 1.21], [5.56, 4.71, 4.03], [9.63, 8.25, 3.85], [1.33, 2.83, 10.1], [0.37, 9.57, 1.44], [5.14, 0.59, 3.05]], "W": [[3.48, 1.4, 3.24], [1.7, 9.68, 0.01], [5.75, 6.81, 3.81], [10.54, 6.2, 0.11], [4.66, 8.22, 7.19], [10.17, 6.14, 6.65], [5.43, 3.07, 8.05], [7.36, 8.3, 10.65]], "Zn": [[8.86, 3.21, 1.38], [9.58, 9.02, 8.49], [4.42, 4.35, 2.47], [3.09, 6.92, 1.88], [7.2, 3.73, 3.72], [1.89, 4.57, 3.71], [8.11, 8.93, 2.9], [7.61, 0.89, 9.49], [3.9, 0.78, 6.55], [6.97, 0.73, 1.98], [4.42, 4.33, 5.58], [9.13, 6.3, 3.23], [1.7, 9.5, 7.39], [0.57, 1.47, 3.33], [7.12, 6.11, 7.78], [10.19, 9.1, 5.46], [8.59, 3.1, 6.99], [1.83, 3.85, 6.65], [2.64, 1.98, 8.96], [1.87, 3.46, 1.11], [10.03, 3.66, 4.27], [8.84, 1.09, 4.35], [4.81, 10.5, 10.01], [0.6, 8.3, 2.87], [2.64, 5.53, 8.72]]}}, "density": {"method": "The volume that VASP's r²SCAN+rVV10 gave after the learned potential's quench.", "known_error": "It was 4% from the measured density (root mean square) in 45 oxide glasses and dense films.", "g_per_cm3": 6.04}, "thermal_conductivity": {"method": "Calculated by the harmonic theory of Allen and Feldman, in r²SCAN+rVV10 without spin, by our plane-wave PAW DFT code. That relaxed the cell's atoms again at its volume, to 0.003 eV/Å, and found its force constants by perturbation theory, at 500 eV and Γ. They were interpolated to 4×4×4 wavevectors, with the long-ranged forces of the Born charges. A mode's diffusivity sums its couplings to the others by the heat flux, and we gave that sum's delta function a Gaussian's standard deviation of 1 meV, which is four spacings of the lower half of the modes. The modes have Bose–Einstein statistics, and the structure is frozen at every temperature. Anharmonicity, the long free paths of sound waves, any electrons' heat and a film's interfaces are left out.", "known_error": "It usually reads low, and it failed its check on films. For about 55 bulk oxide glasses at room temperature, it gave a median 0.8 of the measured value, and 0.65 to 1.1 for eight in ten. About a quarter of those were measured as diffusivities, which we multiplied by our own heat capacities. For 19 oxide and nitride films the median was 0.8 too, but that range was 0.5 to 1.6, and it predicted the changes between one laboratory's films no better than assuming none. In–Zn and In–Ga–Zn oxides read 0.45 to 0.75, and no oxide of Hf or Zr could be checked. Other temperatures are nearly unchecked, and the cold values can be much lower still, as Si₃N₄'s was at 100 K.", "at_300_k_w_per_m_k": 0.656, "along_x_y_and_z_at_300_k_w_per_m_k": [0.637, 0.683, 0.649], "by_temperature_w_per_m_k": {"100 K": 0.391, "150 K": 0.502, "200 K": 0.573, "250 K": 0.622, "300 K": 0.656, "400 K": 0.699, "500 K": 0.723, "600 K": 0.737}}, "dielectric_response": {"method": "Perturbation theory in r²SCAN+rVV10 by our DFT code, on a shifted 2×2×2 mesh, with the ions' part from the harmonic modes at Γ. One soft mode can dominate that part in a cell.", "known_error": "These weren't themselves checked against measurements. In 356 oxide cells both constants were a median 2% above those of a method in VASP, whose static constant erred by about 25% against measured oxides. That one was 1.6 to 1.8 times too high for five of nine films with much La or Zr, and only 0.4 to 0.6 of the four highest measured constants, those of Nb₂O₅, SrTa₂O₆, LaLuO₃ and a bismuth borate.", "electronic_dielectric_constant": 3.9, "static_dielectric_constant": 13.6, "mean_born_charges_e": {"Ga": 2.98, "O": -1.99, "W": 5.18, "Zn": 2.23}}, "run_times": ["r²SCAN+rVV10 relaxation, perturbation theory with a field and Allen–Feldman sums in our DFT code (97 atoms): 558 s on 16 vCPUs (AMD EPYC)."]}